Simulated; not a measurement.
{"formula": "Fr5AgSb2", "space_group": "R-3m", "property": "electric field gradients and quadrupole couplings", "method": {"name": "r²SCAN+rVV10", "program": "dft", "known_error": "In our tests on 74 crystals, 83 quadrupole couplings of various elements lay typically 10% from the measured ones, and within 25% four times in five, though small ones can be far off."}, "notes": ["The gradients are for atoms at rest. Vzz is the tensor's principal value of largest size. A coupling is the size of eQVzz/h, for the isotope's tabulated quadrupole moment Q (Stone, IAEA, INDC(NDS)-0833, 2021). A site's number counts its element's sites in the structure's order.", "Spin–orbit coupling is left out, which can move the gradients at and beside Sb. In our tests it moved some heavy elements' by next to nothing, and Bi's in Bi₂Se₃ by over half.", "We haven't compared a gradient at Fr1, Fr2 and Fr3 with measurement, so the known error doesn't cover it.", "The remaining notes are on the crystal's structure and ground state.", "Nearly all the compounds of Fr from which the hull is built are copies of like elements' compounds, so a missing competing phase is likelier than usual.", "Without spin–orbit coupling, a narrow gap in r²SCAN+rVV10 of a compound of Sb, Te, Hg or Tl can be too wide as well as too narrow."], "values": {"sites": {"Fr1": {"Vzz_1e21_V_per_m2": 3.58, "asymmetry": 0.0}, "Fr2": {"Vzz_1e21_V_per_m2": 18.6, "asymmetry": 0.0}, "Fr3": {"Vzz_1e21_V_per_m2": 10.3, "asymmetry": 0.0}, "Ag": {"Vzz_1e21_V_per_m2": -20.1, "asymmetry": 0.0}, "Sb": {"Vzz_1e21_V_per_m2": 7.21, "asymmetry": 0.0, "Vzz_axis": "along c (towards a neighbouring Ag)", "isotope": "121Sb", "quadrupole_coupling_size_MHz": 94.6, "highest_NQR_line_MHz": 28.4}}}, "structure": {"cell": {"a": 6.543, "c": 30.42}, "sites": [["Fr", "3a", 0, 0, 0], ["Fr", "6c", 0, 0, 0.1374], ["Fr", "6c", 0, 0, 0.2828], ["Ag", "3b", 0, 0, 0.5], ["Sb", "6c", 0, 0, 0.4121]], "relaxed_in": "r²SCAN+rVV10", "starting_structure": "a guess, made by putting other elements into another crystal's structure, with its cell estimated from like compounds, by learned potentials and a fit to DFT's volumes"}, "ground_state": {"method": "r²SCAN+rVV10", "program": "dft", "energy_above_hull_meV_per_atom": 0, "magnetic_order": "none"}, "notes_on_the_results": {"notes": ["By Löwdin's projections, Sb's p orbital along the axis of Vzz holds 1.44 electrons, and the two across it 1.60 each on average. These counts move charge from anions to cations, so they compare only between sites with like neighbours, and to about 0.03 electron. In our tests an imbalance of under 0.2 electron followed the gradient poorly."]}, "run_times": {"this_property": ["r²SCAN+rVV10 single point with electric field gradients (8 atoms, 108 k-points): 59 s on 4 vCPUs (Intel Xeon).", "r²SCAN+rVV10 single point (8 atoms, 108 k-points): 55 s on 4 vCPUs (Intel Xeon).", "Together these used 7.6 vCPU-minutes."]}}